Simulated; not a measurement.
{"formula": "Na3YNp2Se6", "space_group": "C2/m", "property": "band gap", "method": {"name": "HSE06, without phonons or spin–orbit coupling", "program": "dft", "known_error": "We have no test on such magnets, and in our tests on four magnetic dioxides of actinides HSE06 missed the measured gap by 0.3 eV on average."}, "notes": ["The least direct gap is taken within one spin.", "Spin–orbit coupling, which is left out, splits a partly filled f shell, and may change this gap markedly.", "Coordinates of k are in the reciprocal axes of the conventional cell.", "The remaining notes are on the crystal's structure and ground state.", "A partly filled 5f shell has several states in r²SCAN, and a calculation can end in one that is up to 0.1 eV per atom above the lowest, with another gap and another ranking of the magnetic orders.", "The ground state's moments on neptunium are the spins alone, without the orbital moments that spin–orbit coupling brings. The real moments on neptunium, and their order, may be quite different, or they may vanish.", "r²SCAN puts the filled 5f levels of neptunium too high and the empty ones too low, so the real gap may be much wider than r²SCAN's.", "r²SCAN+rVV10 can choose the wrong magnetic order, or give one to a crystal that really has none."], "caution": "Some of these results are doubtful; see the notes after them.", "structure": {"cell": {"a": 7.263, "b": 12.598, "c": 7.282, "beta": 109.48}, "sites": [["Na", "2a", 0, 0, 0], ["Na", "4g", 0, 0.3325, 0], ["Y", "2d", 0, 0.5, 0.5], ["Np", "4h", 0, 0.1661, 0.5], ["Se", "4i", 0.252, 0, 0.737], ["Se", "8j", 0.2424, 0.3367, 0.7371]], "relaxed_in": "r²SCAN+rVV10", "starting_structure": "a calculated one from the Alexandria database"}, "values": {"band_gap_eV": 1.5, "gap_type": "indirect", "valence_top_at": "Γ", "conduction_bottom_at": "zone-boundary point k = (0, 1, 0)", "least_direct_gap_eV": 1.82, "least_direct_gap_at": "zone-boundary point k = (0, 1, 0)", "band_gap_with_spin_orbit_eV": null}, "ground_state": {"method": "r²SCAN+rVV10", "program": "dft", "energy_above_hull_meV_per_atom": 1, "band_gap_eV": 0.73, "band_gap_with_spin_orbit_eV": 0.5, "magnetic_order": "ferromagnetic", "kind_of_order_is_decided_in_this_method": false}, "notes_on_the_results": {"notes": ["Both edges belong to the majority spin.", "HSE06's state is the lower of two that were found with the d or f orbitals filled differently, by 2 meV per atom.", "HSE06 with spin–orbit coupling isn't set up here for magnets. The change that the coupling makes in r²SCAN+rVV10 would leave a gap of 1.27 eV, but what it does to this partly filled shell there needn't hold in HSE06.", "The remaining notes are on the crystal's structure and ground state.", "A run with spin–orbit coupling can settle in several states, so it was started both afresh and from the saved density of a run without the coupling. The start from the density gives the values with the coupling, since it ended 172 meV per Np atom below the fresh start, which had a gap of 0.10 eV. These starts can't rule out a still lower state. Each run that read the density was on the DFT code, and its time includes a repeat of the run that saved it."]}, "run_times": {"this_property": ["HSE06 single point with band energies, 2 runs (12 atoms, 3×3×3 k-mesh, bands at 6 k-points, spin-polarised): 9.2 to 16 min each on 16 vCPUs (Intel Xeon).", "PBEsol+U single point, 2 runs (12 atoms, 8 k-points, spin-polarised): 15 s to 2.9 min each on 4 vCPUs (Intel Xeon).", "PBEsol+U search for the lowest filling of the orbitals (12 atoms, 8 k-points, spin-polarised, light settings): 1.8 min on 4 vCPUs (Intel Xeon).", "Together these used 7.1 vCPU-hours."]}}